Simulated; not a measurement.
{"reaction": "SiF3Br → SiF3 + Br", "what": "Loss of Br from bromotrifluorosilane as a radical, in the gas", "about": "Each species is calculated as one uncharged molecule in vacuum, in its lowest form found, whatever its form in a real solid, liquid or vapour. Molecules are chosen to fill series, and some have never been made.", "series": ["Loss of X from SiF3X as a radical, in the gas", "Loss of Br from SiBrZ3 as a radical, in the gas"], "method": {"program": "The DFT code, in Gaussian basis sets, with all electrons and scalar relativity (X2C).", "structures": "Shapes, conformers and spins were searched with the learned potential OrbMol-v2. The lowest few of each spin were then relaxed in PBE0-D3(BJ), which also gave the harmonic vibrations. That used x2c-TZVPPall on C and H, and the energies' basis on other atoms.", "energies": "Single points on those structures, each with a search for lower electronic states, in x2c-TZVPPall (quadruple zeta from K on) with added diffuse functions, and with no counterpoise correction. Open shells are unrestricted, and so is a singlet where that lowers it. Each species has the spin that is lowest in ωB97M-V, which is the main method. ωB97M(2) is a double hybrid.", "CCSD(T)": "On restricted Hartree–Fock orbitals, in x2c-TZVPPall, plus MP2's change on going to x2c-QZVPPall with added diffuse functions. Hf to Hg instead have cc-pwCVTZ-PP and cc-pwCVQZ-PP, with core potentials. The valence is correlated, with any shells just under it, and the rest is frozen. It isn't extrapolated to a complete basis.", "thermal_terms": "An ideal gas at 1 bar, of rigid rotors with PBE0-D3(BJ)'s unscaled harmonic vibrations. The entropy of modes under about 100 cm⁻¹ is damped by Grimme's formula. Only one conformer counts, so entropies and free energies of floppy molecules are rough. All the methods share these terms, and the spin–orbit shift.", "charges_and_bond_orders": "Intrinsic charges and spin populations come from the DFT code's own form of intrinsic atomic orbitals, and bond orders are Wiberg–Mayer indices in similar orbitals.", "spin_orbit_coupling": "Only degenerate radicals' first-order lowering is counted, from their PBE0 orbitals, or for a free atom from the DFT code's built-in PBE atom."}, "check_against_measurements": "On 36 measured main-group bond enthalpies (nearly all to H, halogens or alkyls, and none of them to Ga or In), ωB97M-V is off by a mean of 10 kJ/mol (3.1%), and passes the marks that were set beforehand. Its changes between like molecules are 18% off, and 40 of the 40 clear ones have the right sign. The other methods' mean errors are PBE0-D3(BJ) 4.7% on 39, r²SCAN-D4 5.4% on 39, ωB97M(2) 3.3%, CCSD(T) 3.3% on 38. Cases that the two ωB97M functionals were probably fitted to don't count for those.", "check_of_the_search": "Of 139 random reactions that were searched again, with 2.5 times the effort and other random starts, 0 of 263 species and 2 of 32 saddles came out over 4 kJ/mol lower. The largest fall in a barrier was 41 kJ/mol (13%). The reaction enthalpies moved by a mean of 0.1 kJ/mol (0.04%). That leaves out 1 whose repeat hadn't ended.", "products_less_reactants": {"enthalpy_at_298_K_kJ_per_mol": {"ωB97M-V": 412.1, "PBE0-D3(BJ)": 403.4, "r²SCAN-D4": 404.7, "ωB97M(2)": 414.1, "CCSD(T)": 414.5}, "agreement": "The 5 values agree on its sign. They span 11 kJ/mol, or 3% of ωB97M-V's.", "its_parts_kJ_per_mol": {"ωB97M-V electronic energy": 430.8, "spin–orbit shift": -15.4, "PBE0-D3(BJ) zero-point energy": -5.9, "heating to 298 K": 2.6}, "PBE0-D3(BJ)_entropy_at_298_K_J_per_mol_K": 138, "ωB97M-V_Gibbs_energy_at_1_bar_kJ_per_mol": {"298 K": 371, "500 K": 343, "700 K": 315}, "D3(BJ)_dispersion's_part_of_PBE0's_value_kJ_per_mol": 5.0}, "the_broken_bond_in_PBE0-D3(BJ)": {"ligand": "Br", "distances_Å": {"Si–Br": 2.159}, "bond_order": 1.01, "relaxed_force_constant_N_per_m": 282, "ligand's_intrinsic_charge_e": -0.23, "ligand's_Bader_charge_e": -0.69, "electronic_energy_to_part_the_unrelaxed_fragments_kJ_per_mol": 422, "their_relaxation_afterwards_kJ_per_mol": {"the rest": -1, "the ligand": 0}}, "ceilings_on_the_rate": {"method": "A rough ceiling, as no path was searched: the equilibrium constant, times the rate at which the two products would rejoin if every collision of hard spheres 5 Å across did so, and at most kT/h. A barrier to rejoining, a change of spin or the need to line up makes the real rate lower, perhaps by powers of ten. It's the forward rate alone, in the high-pressure limit, so a small molecule at a reactor's pressure can be far slower, and a surface far faster. The rates aren't checked against measurements, and an error of 10 kJ/mol changes one 8-fold at 300 °C. The methods share their entropies, whose error can be tenfold too, and isn't in the spread.", "200 °C": {"log10_of_the_rate_per_s": {"ωB97M-V": -28.5, "PBE0-D3(BJ)": -27.5, "r²SCAN-D4": -27.7, "ωB97M(2)": -28.7, "CCSD(T)": -28.7}, "spread_across_methods_in_powers_of_ten": 1.2, "in_ωB97M-V": {"set_by": "the products' parting", "ΔH_kJ_per_mol": 412, "log10_of_the_prefactor_of_exp(−ΔH/RT)_per_s": 17.0}}, "300 °C": {"log10_of_the_rate_per_s": {"ωB97M-V": -20.6, "PBE0-D3(BJ)": -19.8, "r²SCAN-D4": -19.9, "ωB97M(2)": -20.8, "CCSD(T)": -20.8}, "spread_across_methods_in_powers_of_ten": 1.0, "in_ωB97M-V": {"set_by": "the products' parting", "ΔH_kJ_per_mol": 412, "log10_of_the_prefactor_of_exp(−ΔH/RT)_per_s": 16.9}}, "400 °C": {"log10_of_the_rate_per_s": {"ωB97M-V": -15.0, "PBE0-D3(BJ)": -14.4, "r²SCAN-D4": -14.5, "ωB97M(2)": -15.2, "CCSD(T)": -15.2}, "spread_across_methods_in_powers_of_ten": 0.9, "in_ωB97M-V": {"set_by": "the products' parting", "ΔH_kJ_per_mol": 412, "log10_of_the_prefactor_of_exp(−ΔH/RT)_per_s": 16.9}}}, "species": [{"species": "SiF3Br", "name": "bromotrifluorosilane", "formula": "BrF3Si", "spin": "singlet", "starts_relaxed": {"by the learned potential": 16, "by DFT, until clearly higher": 3}, "in_PBE0-D3(BJ)": {"bonds_to_the_centre": [{"ligand": "F", "count": 3, "distances_Å": {"Si–F": 1.567}, "bond_order": 0.69, "relaxed_force_constant_N_per_m": 604, "ligand's_intrinsic_charge_e": -0.54}, {"ligand": "Br", "count": 1, "distances_Å": {"Si–Br": 2.159}, "bond_order": 1.01, "relaxed_force_constant_N_per_m": 282, "ligand's_intrinsic_charge_e": -0.23}], "angles_degrees": {"Br–Si–F": [111], "F–Si–F": [108]}, "centre's_charge_e": {"intrinsic": 1.85, "Bader": 3.21}, "dipole_moment_D": 0.89, "highest_filled_level_eV": -9.59, "orbital_gap_eV": 8.9, "zero_point_energy_kJ_per_mol": 28.0, "entropy_at_298_K_J_per_mol_K": 320, "strongest_harmonic_infrared_bands_[cm⁻¹,km/mol]": [[282, 12], [327, 36], [507, 138], [862, 216], [999, 339]], "atoms_Å": "Si 0.000 0.000 0.000; F 0.171 1.110 1.093; F -0.476 -1.316 0.706; F -1.121 0.458 -0.995; Br 1.859 -0.329 -1.048"}}, {"species": "SiF3", "name": "silicon trifluoride", "formula": "F3Si", "spin": "doublet", "⟨S²⟩_in_ωB97M-V": 0.751, "starts_relaxed": {"by the learned potential": 16, "by DFT, until clearly higher": 3}, "in_PBE0-D3(BJ)": {"bonds_to_the_centre": [{"ligand": "F", "count": 3, "distances_Å": {"Si–F": 1.581}, "bond_order": 0.73, "relaxed_force_constant_N_per_m": 555, "ligand's_intrinsic_charge_e": -0.54}], "angles_degrees": {"F–Si–F": [108]}, "centre's_charge_e": {"intrinsic": 1.63, "Bader": 2.55}, "centre's_intrinsic_spin_population": 0.83, "dipole_moment_D": 1.11, "highest_filled_level_eV": -7.92, "orbital_gap_eV": 4.48, "zero_point_energy_kJ_per_mol": 22.1, "entropy_at_298_K_J_per_mol_K": 283, "strongest_harmonic_infrared_bands_[cm⁻¹,km/mol]": [[282, 20], [399, 58], [826, 75], [954, 371]], "atoms_Å": "Si 0.000 0.000 0.000; F -1.015 0.765 0.940; F -0.079 0.652 -1.438; F 1.459 0.234 0.562"}}, {"species": "Br", "name": "bromine atom", "formula": "Br", "smiles": "[Br]", "spin": "doublet", "⟨S²⟩_in_ωB97M-V": 0.752}], "run_times": ["search over shapes, conformers and spins, with the learned potential OrbMol-v2, 2 runs (4 to 5 atoms): 14 to 37 s each on 4 vCPUs (AMD EPYC).", "PBE0-D3(BJ) relaxations and vibrations, in the DFT code, 3 runs (1 to 5 atoms): 7 to 127 s each on 4 vCPUs (AMD EPYC, Intel Xeon).", "single points in four functionals, with PBE0's charges and bond orders, in the DFT code, 3 runs (1 to 5 atoms): 12 to 37 s each on 4 vCPUs (AMD EPYC, Intel Xeon).", "CCSD(T) in a triple-zeta basis, and MP2 in a quadruple-zeta one, in the DFT code (5 atoms): 30 s on 8 vCPUs (AMD EPYC).", "CCSD(T) in a triple-zeta basis, and MP2 in a quadruple-zeta one, in the DFT code, 2 runs (1 to 4 atoms): 4 to 16 s each on 4 vCPUs (AMD EPYC).", "PBE0-D3(BJ) single points of the two unrelaxed fragments, in the DFT code (4 atoms): 8 s on 4 vCPUs (AMD EPYC)."]}